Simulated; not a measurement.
{"formula": "In2TiTa2S6", "space_group": "C2/m", "property": "optical response and colour of a metal", "method": {"name": "r²SCAN", "program": "dft", "known_error": "In our tests on 21 metals, its reflectance near 633 nm missed the measured one by 4 percentage points in the median, but by 19 to 28 in copper, TiN and AuAl₂, and in an earlier test by 38 in VN."}, "notes": ["The spectrum is that of independent particles, without local fields or spin–orbit coupling. The free electrons' damping isn't calculated, but taken as 0.1 eV. The transitions between bands are smeared by 0.1 eV, and their lifetimes, which would smooth peaks and dips, are left out.", "A reflectance is a flat surface's at normal incidence, and the colour is that of its mirror reflection in daylight. They and ε are means over polarisations. The film is free-standing and has that mean ε, and the sunlight is AM1.5G. The sphere is far smaller than the wavelength, and a value for a range is a mean over photon energy.", "The lowest plasmon is taken as the first energy at which ε₁ rises through zero with an ε₂ under 2, or under 5 if that zero is sharp. The strongest peak of energy loss can lie far higher. Over 8 eV ε₁ often grazes zero, so the plasmon can be many eV wide, and another zero could have counted. Its energy hasn't been tested against measurement."], "values": {"unscreened_plasma_energy_of_free_electrons_eV": 2.38, "least_unscreened_plasma_energy_over_polarisations_eV": 1.62, "polarisation_of_plasmon_and_onset": "in the direction in which the crystal conducts best", "lowest_plasmon_eV": 19.27, "interband_onset_eV": null, "reflectance_percent": {"450 nm": 32, "550 nm": 36, "633 nm": 37, "650 nm": 38}, "permittivity_at_633_nm": {"ε1": 4.3, "ε2": 8.5}, "interband_ε2": {"0.5 eV": 33, "0.75 eV": 17, "1 eV": 9.3, "1.25 eV": 8.6, "1.5 eV": 8.3, "2 eV": 8.1, "3 eV": 6.8, "5 eV": 8.3}, "colour_CIELAB": {"L*": 67, "a*": -2, "b*": 5, "C*": 6}, "sunlight_absorbed_by_an_opaque_piece_percent": 61, "daylight_through_a_10_nm_film_percent": 46, "width_of_hyperbolic_range_eV": 0.15, "absorption_of_a_small_sphere_in_water_um2_per_um3": {"400 to 700 nm": 17, "700 to 1350 nm": 7.1}, "mean_interband_ε2_from_800_to_2500_nm": 13}, "structure": {"cell": {"a": 5.947, "b": 10.275, "c": 8.339, "beta": 104.65}, "sites": [["In", "4g", 0, 0.2765, 0], ["Ti", "2c", 0, 0, 0.5], ["Ta", "4h", 0, 0.3591, 0.5], ["S", "4i", 0.3857, 0, 0.7001], ["S", "8j", 0.1044, 0.1688, 0.326]], "relaxed_in": "r²SCAN", "starting_structure": "a calculated one from the Alexandria database"}, "ground_state": {"method": "r²SCAN", "program": "dft", "energy_above_hull_meV_per_atom": 111, "magnetic_order": "none"}, "notes_on_the_results": {"notes": ["The free electrons' plasma energy is 2.38 eV (3.3 at 3° from a, 1.8 along b and 1.6 nearly perpendicular to the ab plane). The plasmon is given for light polarised in the direction in which the crystal conducts best. That polarisation's ε₁ first rises through zero at 1.65 eV, but with an ε₂ of 12 that is too damped to count as a plasmon. The lowest zero that is sharp, or has little loss, is the plasmon at 19.27 eV.", "Up to 8 eV, the mean ε₂ of the transitions between bands has a local peak of 8.9 at 5.4 eV. For light polarised in the direction in which the crystal conducts best, the ε₂ of the transitions between bands is already over 1 at 0.3 eV, the lowest energy that is looked at, so no onset is given. A clear window, in which it stays under 1 just above the plasmon, is looked for only where the plasmon lies under 5 eV.", "At 633 nm, by axis, ε is −2.9 + 12i along a, 7.7 + 6.8i perpendicular to the ab plane and 8.2 + 7.0i along b. Depending on the polarisation, the reflectance runs from 30 to 50%, a contrast of 20 points.", "The absorption of a small sphere of it in water has no strong, clear peak between 0.5 and 5 eV, but rises to 38 μm² per μm³ by 5 eV. The sphere's plasmon needs ε₁ near −3.5 and a small ε₂.", "From 0.88 eV to 1.03 eV the crystal is hyperbolic: ε₁ is negative for one polarisation and positive for another, and in both larger in size than ε₂. The loss matters least at 0.90 eV, where ε is −24 + 20i along a and 5.6 + 4.7i perpendicular to the ab plane. Its lower end is set by the positive ε₁, and just beyond it ε is 5.1 + 5.1i perpendicular to the ab plane. Its upper end is set by the negative ε₁, and just beyond it ε is −14 + 14i at 4° from a."]}, "run_times": {"this_property": ["r²SCAN single point with independent-particle optics (11 atoms, 240 k-points, 136 bands, k·p interpolation between the k-points): 68 s on 16 vCPUs (Intel Xeon)."]}}